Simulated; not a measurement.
{"material": "amorphous SiO₂/largely crystalline HfO₂ with an oxide layer of 50% Mg and 50% Tm, at 3.6×10¹⁴ cations/cm²", "family": "thinner and thicker dipole layers between amorphous silica and largely crystalline hafnia", "design": {"dopant": "Mg", "codopant": "Tm", "share": 50, "cations": 4}, "added_cations_1e14_per_cm2": {"Mg": 1.81, "Tm": 1.81}, "method": "Learned potentials made this structure. NEP89 quenched the two films, and PET-MAD relaxed them, and then, with every mass set to 25 u, melted the middle of the stack at 5000 K, held it at 3200 K for 4.5 ps, cooled it to 1400 K in 9 ps and then to 100 K, and relaxed it. r²SCAN in our DFT code at 500 eV (PAW, Γ point, dipole correction) then relaxed it for up to 12 steps, towards 0.12 eV/Å. Atoms tagged 0 stayed where the potentials put them, and those tagged 2 moved as one body. The undoped stacks' and crystalline oxides' values were calculated beforehand in our DFT code, with the same PAW files. A threshold shift is the vacuum step of a blank, which is the same stack with a layer of HfO₂, less this stack's. The learned potential is poor for open 4f shells, so it melted Lu in place of Tm, and only the DFT relaxation tells the two apart. There Tm is trivalent, with its 4f electrons held in the core, so their levels are left out of the gap. The blank's layer has as many cations as this one. What HSE06 adds to the blank is taken from a blank with eight. No cell was tested for whether bonds still join the silica to the hafnia.", "check_against_measurements": "At this dose the method failed its check. With La, Al and Y, mean shifts from the blank were 0.165 V off, where predicting no shift gives 0.166, though the three came out in the measured order. From the stack with no layer, which wasn't the check's zero, they were 0.05 V off. The measured values were interpolated or scaled from other doses, and the other elements and quantities are unchecked at this one. Measured with Mg alone, in other stacks: −0.2 V (Ritzenthaler et al., ICICDT 2015) and −0.5 V (Sato et al., VLSI Symposium 2008), both at unknown doses. No measured shift was compared for Tm.", "limits": "There is no silicon channel, gate metal or fixed charge, and the layer was put at the interface by hand. The potentials have no explicit long-range electrostatics. PET-MAD's energies favour large dipoles more than r²SCAN's do, so it probably exaggerates differences between layers. The slab's free faces can set its gap. The melt's height is fixed by an assumed volume for each oxide, which the added thickness mostly repeats.", "note": "This is one small glass. Its step scatters from glass to glass by 0.6 to 1.2 V, depending on the layer, so only the mean of many is a prediction. A state's shares are as our DFT code divides it among the atoms, and another division would give other shares.", "caution": "Some of these results are doubtful; see the notes after them.", "zero_of_the_shifts": "The blank only adds HfO₂ to HfO₂, which should shift nothing, yet its vacuum step lies 0.21 ± 0.05 V from that of the stack with no layer, for an unknown cause. So the zero of these shifts is unsure by about that much, and those from the blank were mostly more negative than the measured ones.", "threshold_shift_of_all_cells_V": {"mean": -0.26, "standard_error": 0.084, "cells": 127, "mean_from_the_stack_with_no_layer": -0.047}, "r2SCAN": {"vacuum_step_hafnia_less_silica_eV": -1.288, "slab_gap_eV": 4.293, "highest_filled_state_shares": {"Si": 0.03, "O": 0.94, "Hf": 0.01, "Tm": 0.0, "Mg": 0.02}, "lowest_empty_state_shares": {"Si": 0.0, "O": 0.4, "Hf": 0.59, "Tm": 0.0, "Mg": 0.0}, "threshold_shift_V": -0.033, "largest_force_left_eV_per_angstrom": 0.073, "dopants": {"Mg": {"effective_coordination_number": 3.65, "oxygen_bond_angstrom": 1.978, "share_of_its_oxygens_on_Si": 0.88, "share_of_its_oxygens_on_Hf": 0.62}, "Tm": {"effective_coordination_number": 5.57, "oxygen_bond_angstrom": 2.235, "share_of_its_oxygens_on_Si": 0.67, "share_of_its_oxygens_on_Hf": 0.75}}, "Si_O_Si_bridges": 38, "oxygens_on_one_Si": 20, "O_O_bonds": 0}, "structure_from_the_learned_potentials": {"cell_angstrom": [10.5, 10.5, 28.0], "elements": "Si Si O O O O Si Si O Si Si Si O O Si O O O O O Si Si Si O Si Si O O Si Si O Si O O O O O Si Si O O O O O O O O O O O Si O Si O O O Si O O O Si O O O O O O O O Si Si O O O O O Hf Hf Hf O O O Hf O O O O O Hf O Hf O Hf O O O O Hf O O Hf O Hf Hf Hf O O Hf Hf O Hf O O O O O Hf O O O O O Hf Hf Hf O Hf O Hf O O O O O O Hf O O O O O Hf O Hf O O Tm O Mg Mg O O Tm", "tags": "111011101000100000101010100111110001000011100110010010100101111001100101112111111212122221212121122212221112112222121112212121122211112222221121111111111", "positions_angstrom": [[1.26, 8.272, 11.095], [8.181, 1.042, 9.383], [2.192, 5.754, 9.74], [2.651, 1.291, 7.403], [1.246, 6.878, 11.871], [6.528, 8.02, 12.879], [5.116, 7.971, 12.148], [8.625, 1.405, 6.294], [4.178, 4.232, 11.053], [2.862, 2.906, 7.334], [1.826, 6.92, 8.687], [10.411, 3.842, 6.244], [3.997, 7.969, 13.363], [6.499, 3.457, 7.567], [7.624, 4.631, 7.611], [4.256, 3.054, 6.412], [7.015, 5.874, 6.787], [8.949, 10.359, 5.871], [5.092, 6.612, 11.255], [7.37, 8.236, 5.746], [8.934, 9.518, 11.161], [3.783, 0.12, 7.441], [2.801, 4.324, 10.165], [3.461, 9.398, 6.41], [7.449, 2.635, 17.709], [7.291, 8.768, 8.952], [8.755, 1.414, 7.937], [3.782, 4.756, 15.73], [3.887, 4.414, 14.141], [8.033, 4.057, 10.53], [1.572, 1.175, 13.173], [3.915, 8.909, 14.695], [2.096, 7.242, 5.54], [6.136, 8.044, 8.062], [7.091, 1.838, 5.808], [0.825, 9.197, 18.943], [9.135, 4.276, 7.157], [0.604, 6.722, 6.028], [6.324, 7.329, 6.598], [3.176, 3.6, 8.792], [1.659, 2.584, 15.439], [10.421, 9.014, 11.733], [7.883, 2.443, 10.176], [7.843, 4.937, 9.175], [9.776, 2.42, 5.662], [8.01, 8.371, 10.401], [1.2, 8.154, 9.493], [1.421, 3.504, 6.827], [3.222, 7.095, 7.863], [9.4, 4.526, 11.274], [3.409, 7.758, 6.385], [8.639, 8.682, 7.993], [5.348, 5.105, 11.767], [4.869, 7.239, 5.876], [4.963, 9.177, 11.088], [10.0, 7.893, 5.763], [8.78, 8.806, 6.344], [2.441, 9.351, 11.349], [7.026, 10.352, 9.2], [6.781, 4.448, 11.499], [0.71, 2.07, 14.196], [2.309, 8.994, 15.151], [1.738, 3.673, 11.206], [5.224, 0.85, 7.216], [3.758, 9.966, 8.902], [10.364, 6.054, 14.101], [8.267, 10.119, 12.474], [0.204, 5.249, 5.407], [0.657, 6.54, 7.645], [3.732, 10.111, 10.545], [5.748, 2.313, 6.695], [9.342, 0.241, 10.184], [0.093, 3.477, 13.719], [2.43, 4.796, 13.551], [7.722, 2.393, 22.587], [4.195, 2.794, 13.912], [9.265, 6.889, 15.638], [3.702, 5.105, 17.704], [6.261, 7.703, 17.28], [2.722, 6.866, 17.615], [5.118, 5.126, 13.383], [2.472, 5.898, 22.581], [7.544, 9.155, 14.063], [10.163, 2.396, 22.53], [1.145, 0.405, 17.093], [7.724, 5.892, 22.582], [2.465, 9.397, 22.585], [10.117, 7.649, 20.574], [8.868, 7.645, 22.16], [10.074, 1.0, 14.66], [6.281, 9.393, 21.06], [0.681, 2.373, 18.842], [8.869, 0.642, 22.162], [7.312, 7.626, 15.48], [7.394, 4.14, 20.771], [8.761, 1.611, 17.407], [8.208, 3.927, 18.253], [3.615, 0.644, 22.16], [4.867, 0.643, 20.576], [7.396, 0.641, 20.774], [2.22, 2.208, 17.36], [4.868, 7.642, 20.573], [3.615, 7.646, 22.157], [3.618, 4.145, 22.162], [10.148, 0.463, 18.431], [6.074, 9.341, 18.575], [0.329, 6.002, 19.0], [1.032, 5.898, 21.054], [4.922, 0.439, 18.483], [6.365, 2.043, 18.776], [6.282, 5.892, 21.059], [7.395, 7.644, 20.772], [4.867, 4.144, 20.577], [10.119, 0.644, 20.574], [8.804, 9.549, 18.458], [10.164, 5.897, 22.527], [9.705, 7.796, 18.587], [4.198, 1.209, 16.686], [3.696, 3.133, 18.299], [2.145, 7.649, 20.766], [2.146, 0.648, 20.769], [3.337, 9.854, 18.386], [6.28, 2.39, 21.06], [0.501, 5.046, 12.342], [1.029, 9.398, 21.055], [8.172, 6.951, 17.663], [5.248, 1.473, 15.074], [10.159, 9.398, 22.53], [1.032, 2.397, 21.057], [2.47, 2.397, 22.586], [4.44, 10.375, 14.236], [6.976, 0.359, 14.935], [5.441, 6.064, 17.968], [4.729, 8.418, 16.023], [4.906, 9.393, 22.528], [8.868, 4.142, 22.158], [4.912, 2.393, 22.534], [4.914, 5.897, 22.533], [7.717, 9.394, 22.593], [2.146, 4.146, 20.771], [1.626, 4.227, 17.391], [10.198, 4.292, 18.328], [10.118, 4.143, 20.572], [2.113, 8.726, 17.321], [9.45, 8.657, 14.484], [3.796, 1.109, 10.993], [1.154, 4.779, 15.368], [6.783, 2.611, 16.186], [2.947, 2.24, 12.198], [8.412, 1.508, 15.491], [0.155, 7.836, 16.767], [9.821, 5.056, 16.45], [0.65, 9.733, 13.842]]}, "structure_after_r2SCAN": {"cell_angstrom": [10.5, 10.5, 28.0], "elements": "Si Si O O O O Si Si O Si Si Si O O Si O O O O O Si Si Si O Si Si O O Si Si O Si O O O O O Si Si O O O O O O O O O O O Si O Si O O O Si O O O Si O O O O O O O O Si Si O O O O O Hf Hf Hf O O O Hf O O O O O Hf O Hf O Hf O O O O Hf O O Hf O Hf Hf Hf O O Hf Hf O Hf O O O O O Hf O O O O O Hf Hf Hf O Hf O Hf O O O O O O Hf O O O O O Hf O Hf O O Tm O Mg Mg O O Tm", "tags": "111011101000100000101010100111110001000011100110010010100101111001100101112111111212122221212121122212221112112222121112212121122211112222221121111111111", "positions_angstrom": [[1.207, 8.226, 11.098], [8.164, 1.047, 9.386], [2.179, 5.745, 9.736], [2.651, 1.291, 7.403], [1.156, 6.832, 11.876], [6.404, 7.942, 12.887], [4.987, 7.902, 12.162], [8.625, 1.405, 6.294], [4.066, 4.164, 11.099], [2.862, 2.906, 7.334], [1.826, 6.92, 8.687], [10.411, 3.842, 6.244], [3.85, 7.854, 13.358], [6.499, 3.457, 7.567], [7.624, 4.631, 7.611], [4.256, 3.054, 6.412], [7.015, 5.874, 6.787], [8.949, 10.359, 5.871], [4.96, 6.538, 11.285], [7.37, 8.236, 5.746], [8.881, 9.501, 11.189], [3.783, 0.12, 7.441], [2.729, 4.292, 10.168], [3.461, 9.398, 6.41], [7.188, 2.455, 17.738], [7.291, 8.768, 8.952], [8.755, 1.414, 7.937], [3.591, 4.587, 15.77], [3.749, 4.298, 14.167], [7.949, 4.053, 10.534], [1.38, 1.076, 13.192], [3.711, 8.762, 14.71], [2.096, 7.242, 5.54], [6.136, 8.044, 8.062], [7.091, 1.838, 5.808], [0.557, 8.99, 18.961], [9.135, 4.276, 7.157], [0.604, 6.722, 6.028], [6.324, 7.329, 6.598], [3.176, 3.6, 8.792], [1.432, 2.447, 15.472], [10.365, 8.971, 11.729], [7.824, 2.444, 10.162], [7.843, 4.937, 9.175], [9.776, 2.42, 5.662], [7.977, 8.361, 10.404], [1.152, 8.127, 9.494], [1.421, 3.504, 6.827], [3.222, 7.095, 7.863], [9.291, 4.515, 11.313], [3.409, 7.758, 6.385], [8.639, 8.682, 7.993], [5.232, 5.037, 11.804], [4.869, 7.239, 5.876], [4.885, 9.127, 11.116], [10.0, 7.893, 5.763], [8.78, 8.806, 6.344], [2.388, 9.297, 11.326], [7.026, 10.352, 9.2], [6.674, 4.417, 11.484], [0.503, 1.975, 14.198], [2.106, 8.823, 15.171], [1.623, 3.641, 11.168], [5.224, 0.85, 7.216], [3.758, 9.966, 8.902], [10.23, 5.955, 14.128], [8.229, 10.015, 12.545], [0.204, 5.249, 5.407], [0.657, 6.54, 7.645], [3.676, 10.077, 10.549], [5.748, 2.313, 6.695], [9.289, 0.258, 10.251], [-0.023, 3.404, 13.7], [2.3, 4.716, 13.582], [7.409, 2.177, 22.609], [4.01, 2.68, 13.911], [9.048, 6.713, 15.642], [3.475, 4.887, 17.758], [6.029, 7.51, 17.288], [2.477, 6.654, 17.574], [5.0, 5.011, 13.428], [2.159, 5.681, 22.603], [7.396, 9.051, 14.1], [9.851, 2.18, 22.552], [0.852, 0.195, 17.071], [7.411, 5.675, 22.604], [2.152, 9.18, 22.607], [9.804, 7.432, 20.595], [8.556, 7.429, 22.182], [9.838, 0.939, 14.655], [5.969, 9.176, 21.082], [0.41, 2.154, 18.856], [8.556, 0.426, 22.184], [7.117, 7.509, 15.494], [7.082, 3.923, 20.792], [8.486, 1.423, 17.42], [7.955, 3.743, 18.275], [3.303, 0.428, 22.182], [4.555, 0.427, 20.597], [7.084, 0.424, 20.796], [1.965, 1.991, 17.379], [4.555, 7.426, 20.595], [3.303, 7.43, 22.179], [3.305, 3.929, 22.184], [9.874, 0.256, 18.434], [5.788, 9.137, 18.584], [0.074, 5.792, 19.014], [0.719, 5.682, 21.076], [4.655, 0.244, 18.495], [6.112, 1.844, 18.801], [5.969, 5.676, 21.081], [7.083, 7.428, 20.794], [4.555, 3.927, 20.599], [9.806, 0.428, 20.596], [8.54, 9.338, 18.431], [9.852, 5.681, 22.549], [9.443, 7.585, 18.603], [3.971, 1.025, 16.689], [3.456, 2.894, 18.316], [1.833, 7.432, 20.788], [1.834, 0.431, 20.79], [3.038, 9.713, 18.381], [5.968, 2.174, 21.082], [0.4, 4.997, 12.366], [0.716, 9.181, 21.077], [7.922, 6.738, 17.675], [5.01, 1.335, 15.089], [9.847, 9.181, 22.551], [0.72, 2.18, 21.079], [2.158, 2.18, 22.608], [4.204, 10.239, 14.262], [6.757, 0.252, 14.914], [5.196, 5.879, 17.999], [4.52, 8.246, 16.027], [4.594, 9.176, 22.55], [8.556, 3.925, 22.179], [4.6, 2.176, 22.556], [4.602, 5.68, 22.555], [7.404, 9.177, 22.615], [1.834, 3.93, 20.792], [1.41, 4.023, 17.449], [9.952, 4.09, 18.331], [9.806, 3.926, 20.594], [1.856, 8.519, 17.33], [9.28, 8.522, 14.554], [3.696, 1.07, 11.016], [1.019, 4.671, 15.416], [6.517, 2.478, 16.22], [2.742, 2.147, 12.194], [8.174, 1.432, 15.484], [-0.072, 7.624, 16.799], [9.619, 4.869, 16.45], [0.436, 9.635, 13.88]]}, "notes_on_the_results": {"known_limit": "Where our DFT code holds a lanthanide's 4f shell in the core, it uses pslibrary's PAW files with an added f projector. That projector was set by agreement with VASP, so a repeat in VASP isn't wholly independent. "}, "run_times": ["melt and quench of 2 cells with the learned potential PET-MAD, 64 runs (153 atoms): 1,889 to 3,567 s each on 4 vCPUs (AMD EPYC, Intel Xeon).", "r²SCAN relaxation in our DFT code, 128 runs (153 atoms): 100 to 646 s each on 16 vCPUs (AMD EPYC, Intel Xeon).", "HSE06 single point in our DFT code, 4 runs (153 atoms): 414 to 759 s each on 16 vCPUs (AMD EPYC)."]}